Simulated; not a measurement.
{"material": "amorphous Ba₀.₇B₀.₃O₁.₁₅ on 4H-SiC", "family": "amorphous insulators on GaN and silicon carbide", "design": {"channel": "4H-SiC", "host": "Ba", "guest": "B", "share": 0.3, "nitrogen": 0}, "what": "one periodic stack of amorphous Ba₀.₇B₀.₃O₁.₁₅ and 4H-SiC(0001), with two interfaces", "formula": "Ba28B12C120H24O58Si120", "method": "Quenched from the melt with the learned potential PET-MAD, and partly relaxed in r²SCAN with the channel's inner planes held. The barriers use this stack's line-up, HSE06 edges for the channel, and dielectric-dependent PBE0 edges for the vibrating glass. The channel is two mirrored halves, whose backs are capped with hydrogen and face each other across a gap.", "check_against_measurements": {"summary": "Barriers for holes were compared with 18 photoemission values from three groups, mostly of simple oxides on GaN. A change of insulator within one group's values was 0.63 eV off, against 1.03 eV for predicting no change, but among the metal oxides alone it was hardly better than predicting no change. Barriers for electrons failed the same check (1.6 eV off, no better than no change), and oxynitrides, the interface's own dipole and the other properties are unchecked.", "properties": {"barrier for holes": {"bar": "missed, with an error in a change of 0.63 eV, where 0.5 was allowed and predicting no change gives 1.03", "least_change_taken_as_resolved": "0.65 eV"}}, "failed": {"barrier for electrons": "an error in a change of 1.63 eV, against a bar of 0.50 and 1.60 for predicting no change"}}, "known_limit": "Against 12 measured cases on GaN and SiC, ten of this method's conduction edges were within about 0.8 eV, as often high as low. MgO's was about 3 eV too low, and that of an oxide of Al and Ti 1.5 eV too high. So a change in the barrier for electrons between insulators was no better than predicting none.", "caveats": ["By our own rule, a cell is partly crystallised if its cations' strongest Bragg peak is over half a perfect crystal's. Glassy ones have 0.15 to 0.4 of it, and some lie between.", "The hybrid's gaps of these glasses can miss those of real films by about 2 eV either way. Silica's is 9.9 eV against a measured 8.9 (Afanas'ev and Stesmans, 2000), and MgO's barriers on GaN are 2.3 eV for holes and 0.1 for electrons, against a measured 1.2 and 2.8 (Supardan and colleagues, 2019)."], "quench_ps": 13.8, "partly_crystallised": false, "strongest_bragg_peak_of_the_cations": 0.204, "barriers_ev": {"electrons": -0.269, "holes": 2.204}, "r2scan_gap_at_one_k_point_ev": 1.535, "largest_force_left_ev_angstrom": 0.124, "structure_from_learned_potential": {"lattice_angstrom": [[9.228, 5.328, 0.0], [-9.228, 5.328, 0.0], [0.0, 0.0, 49.615]], "sites_fractional": [["Si", 0.9957, 0.5086, 0.5525], ["Si", 0.1559, 0.8292, 0.5516], ["Si", 0.9996, 0.0072, 0.5555], ["Si", 0.1658, 0.3381, 0.5556], ["Si", 0.3303, 0.6704, 0.5545], ["Si", 0.3333, 0.1659, 0.555], ["Si", 0.4995, 0.498, 0.554], ["Si", 0.6647, 0.8341, 0.5531], ["Si", 0.5015, 0.9977, 0.5525], ["Si", 0.6695, 0.3315, 0.5534], ["Si", 0.8321, 0.6684, 0.5523], ["Si", 0.8329, 0.1689, 0.5421], ["C", 0.1644, 0.6672, 0.5393], ["C", 0.3306, 0.9972, 0.5412], ["C", 0.1674, 0.1712, 0.5415], ["C", 0.332, 0.5019, 0.5415], ["C", 0.4984, 0.8319, 0.5397], ["C", 0.5005, 0.331, 0.5409], ["C", 0.6653, 0.6672, 0.5405], ["C", 0.8328, 0.001, 0.5394], ["C", 0.6641, 0.1657, 0.5382], ["C", 0.8299, 0.5009, 0.5391], ["C", 0.9955, 0.8383, 0.5397], ["C", 0.9998, 0.3395, 0.5409], ["Si", 0.1667, 0.6671, 0.5017], ["Si", 0.3323, 0.9992, 0.5024], ["Si", 0.1677, 0.1678, 0.5029], ["Si", 0.3334, 0.5001, 0.5028], ["Si", 0.4989, 0.832, 0.502], ["Si", 0.4998, 0.3331, 0.5026], ["Si", 0.6659, 0.6662, 0.5022], ["Si", 0.8333, 0.9985, 0.5009], ["Si", 0.6648, 0.1663, 0.5003], ["Si", 0.8325, 0.5006, 0.5016], ["Si", 0.9994, 0.8348, 0.5019], ["Si", 0.0018, 0.336, 0.5012], ["C", 0.1667, 0.5, 0.489], ["C", 0.3333, 0.8333, 0.489], ["C", 0.1667, 1.0, 0.489], ["C", 0.3333, 0.3333, 0.489], ["C", 0.5, 0.6667, 0.489], ["C", 0.5, 0.1667, 0.489], ["C", 0.6667, 0.5, 0.489], ["C", 0.8333, 0.8333, 0.489], ["C", 0.6667, 1.0, 0.489], ["C", 0.8333, 0.3333, 0.489], ["C", 0.0, 0.6667, 0.489], ["C", 0.0, 0.1667, 0.489], ["Si", 0.1667, 0.5, 0.4508], ["Si", 0.3333, 0.8333, 0.4508], ["Si", 0.1667, 1.0, 0.4508], ["Si", 0.3333, 0.3333, 0.4508], ["Si", 0.5, 0.6667, 0.4508], ["Si", 0.5, 0.1667, 0.4508], ["Si", 0.6667, 0.5, 0.4508], ["Si", 0.8333, 0.8333, 0.4508], ["Si", 0.6667, 1.0, 0.4508], ["Si", 0.8333, 0.3333, 0.4508], ["Si", 0.0, 0.6667, 0.4508], ["Si", 0.0, 0.1667, 0.4508], ["C", 0.1667, 0.6667, 0.4381], ["C", 0.3333, 0.0, 0.4381], ["C", 0.1667, 0.1667, 0.4381], ["C", 0.3333, 0.5, 0.4381], ["C", 0.5, 0.8333, 0.4381], ["C", 0.5, 0.3333, 0.4381], ["C", 0.6667, 0.6667, 0.4381], ["C", 0.8333, 0.0, 0.4381], ["C", 0.6667, 0.1667, 0.4381], ["C", 0.8333, 0.5, 0.4381], ["C", 0.0, 0.8333, 0.4381], ["C", 0.0, 0.3333, 0.4381], ["Si", 0.1667, 0.6667, 0.4001], ["Si", 0.3333, 0.0, 0.4001], ["Si", 0.1667, 0.1667, 0.4001], ["Si", 0.3333, 0.5, 0.4001], ["Si", 0.5, 0.8333, 0.4001], ["Si", 0.5, 0.3333, 0.4001], ["Si", 0.6667, 0.6667, 0.4001], ["Si", 0.8333, 0.0, 0.4001], ["Si", 0.6667, 0.1667, 0.4001], ["Si", 0.8333, 0.5, 0.4001], ["Si", 0.0, 0.8333, 0.4001], ["Si", 0.0, 0.3333, 0.4001], ["C", 1.0, 0.5, 0.3875], ["C", 0.1667, 0.8333, 0.3875], ["C", 0.0, 0.0, 0.3875], ["C", 0.1667, 0.3333, 0.3875], ["C", 0.3333, 0.6667, 0.3875], ["C", 0.3333, 0.1667, 0.3875], ["C", 0.5, 0.5, 0.3875], ["C", 0.6667, 0.8333, 0.3875], ["C", 0.5, 1.0, 0.3875], ["C", 0.6667, 0.3333, 0.3875], ["C", 0.8333, 0.6667, 0.3875], ["C", 0.8333, 0.1667, 0.3875], ["Si", 1.0, 0.5, 0.3493], ["Si", 0.1667, 0.8333, 0.3493], ["Si", 0.0, 0.0, 0.3493], ["Si", 0.1667, 0.3333, 0.3493], ["Si", 0.3333, 0.6667, 0.3493], ["Si", 0.3333, 0.1667, 0.3493], ["Si", 0.5, 0.5, 0.3493], ["Si", 0.6667, 0.8333, 0.3493], ["Si", 0.5, 1.0, 0.3493], ["Si", 0.6667, 0.3333, 0.3493], ["Si", 0.8333, 0.6667, 0.3493], ["Si", 0.8333, 0.1667, 0.3493], ["C", 0.1667, 0.6667, 0.3366], ["C", 0.3333, 0.0, 0.3366], ["C", 0.1667, 0.1667, 0.3366], ["C", 0.3333, 0.5, 0.3366], ["C", 0.5, 0.8333, 0.3366], ["C", 0.5, 0.3333, 0.3366], ["C", 0.6667, 0.6667, 0.3366], ["C", 0.8333, 0.0, 0.3366], ["C", 0.6667, 0.1667, 0.3366], ["C", 0.8333, 0.5, 0.3366], ["C", 0.0, 0.8333, 0.3366], ["C", 0.0, 0.3333, 0.3366], ["H", 0.1667, 0.6667, 0.3151], ["H", 0.3333, 0.0, 0.3151], ["H", 0.1667, 0.1667, 0.3151], ["H", 0.3333, 0.5, 0.3151], ["H", 0.5, 0.8333, 0.3151], ["H", 0.5, 0.3333, 0.3151], ["H", 0.6667, 0.6667, 0.3151], ["H", 0.8333, 0.0, 0.3151], ["H", 0.6667, 0.1667, 0.3151], ["H", 0.8333, 0.5, 0.3151], ["H", 0.0, 0.8333, 0.3151], ["H", 0.0, 0.3333, 0.3151], ["Si", 0.9932, 0.4985, 0.0019], ["Si", 0.1654, 0.8333, 0.0075], ["Si", 0.0057, 1.0, 0.9983], ["Si", 0.1665, 0.3388, 0.9984], ["Si", 0.3385, 0.6724, 0.9979], ["Si", 0.3361, 0.1784, 0.001], ["Si", 0.4994, 0.4988, 0.001], ["Si", 0.6701, 0.8344, 0.9975], ["Si", 0.4998, 0.0037, 0.998], ["Si", 0.6733, 0.3383, 0.0003], ["Si", 0.8321, 0.6608, 0.0015], ["Si", 0.8352, 0.1655, 0.9977], ["C", 0.1676, 0.6666, 0.0126], ["C", 0.3322, 0.0045, 0.0119], ["C", 0.1671, 0.1708, 0.0124], ["C", 0.3343, 0.5036, 0.0121], ["C", 0.5031, 0.8379, 0.0114], ["C", 0.5044, 0.3357, 0.0137], ["C", 0.6668, 0.6668, 0.0122], ["C", 0.8371, 0.9995, 0.0114], ["C", 0.6675, 0.1674, 0.0116], ["C", 0.8328, 0.5001, 0.0155], ["C", 0.9979, 0.8313, 0.0133], ["C", 0.9994, 0.3343, 0.0124], ["Si", 0.1671, 0.6658, 0.0513], ["Si", 0.3341, 0.0016, 0.0512], ["Si", 0.1662, 0.1681, 0.0503], ["Si", 0.3335, 0.5008, 0.0502], ["Si", 0.5016, 0.8344, 0.0497], ["Si", 0.501, 0.3341, 0.0512], ["Si", 0.6662, 0.6668, 0.0505], ["Si", 0.8338, 0.0002, 0.0497], ["Si", 0.6674, 0.1664, 0.0499], ["Si", 0.8325, 0.4992, 0.052], ["Si", 0.9988, 0.8332, 0.0516], ["Si", 0.9993, 0.3324, 0.0503], ["C", 0.1667, 0.5, 0.0633], ["C", 0.3333, 0.8333, 0.0633], ["C", 0.1667, 1.0, 0.0633], ["C", 0.3333, 0.3333, 0.0633], ["C", 0.5, 0.6667, 0.0633], ["C", 0.5, 0.1667, 0.0633], ["C", 0.6667, 0.5, 0.0633], ["C", 0.8333, 0.8333, 0.0633], ["C", 0.6667, 1.0, 0.0633], ["C", 0.8333, 0.3333, 0.0633], ["C", 0.0, 0.6667, 0.0633], ["C", 0.0, 0.1667, 0.0633], ["Si", 0.1667, 0.5, 0.1015], ["Si", 0.3333, 0.8333, 0.1015], ["Si", 0.1667, 1.0, 0.1015], ["Si", 0.3333, 0.3333, 0.1015], ["Si", 0.5, 0.6667, 0.1015], ["Si", 0.5, 0.1667, 0.1015], ["Si", 0.6667, 0.5, 0.1015], ["Si", 0.8333, 0.8333, 0.1015], ["Si", 0.6667, 1.0, 0.1015], ["Si", 0.8333, 0.3333, 0.1015], ["Si", 0.0, 0.6667, 0.1015], ["Si", 0.0, 0.1667, 0.1015], ["C", 0.1667, 0.6667, 0.1142], ["C", 0.3333, 0.0, 0.1142], ["C", 0.1667, 0.1667, 0.1142], ["C", 0.3333, 0.5, 0.1142], ["C", 0.5, 0.8333, 0.1142], ["C", 0.5, 0.3333, 0.1142], ["C", 0.6667, 0.6667, 0.1142], ["C", 0.8333, 0.0, 0.1142], ["C", 0.6667, 0.1667, 0.1142], ["C", 0.8333, 0.5, 0.1142], ["C", 0.0, 0.8333, 0.1142], ["C", 0.0, 0.3333, 0.1142], ["Si", 0.1667, 0.6667, 0.1523], ["Si", 0.3333, 0.0, 0.1523], ["Si", 0.1667, 0.1667, 0.1523], ["Si", 0.3333, 0.5, 0.1523], ["Si", 0.5, 0.8333, 0.1523], ["Si", 0.5, 0.3333, 0.1523], ["Si", 0.6667, 0.6667, 0.1523], ["Si", 0.8333, 0.0, 0.1523], ["Si", 0.6667, 0.1667, 0.1523], ["Si", 0.8333, 0.5, 0.1523], ["Si", 0.0, 0.8333, 0.1523], ["Si", 0.0, 0.3333, 0.1523], ["C", 1.0, 0.5, 0.1648], ["C", 0.1667, 0.8333, 0.1648], ["C", 0.0, 0.0, 0.1648], ["C", 0.1667, 0.3333, 0.1648], ["C", 0.3333, 0.6667, 0.1648], ["C", 0.3333, 0.1667, 0.1648], ["C", 0.5, 0.5, 0.1648], ["C", 0.6667, 0.8333, 0.1648], ["C", 0.5, 1.0, 0.1648], ["C", 0.6667, 0.3333, 0.1648], ["C", 0.8333, 0.6667, 0.1648], ["C", 0.8333, 0.1667, 0.1648], ["Si", 1.0, 0.5, 0.203], ["Si", 0.1667, 0.8333, 0.203], ["Si", 0.0, 0.0, 0.203], ["Si", 0.1667, 0.3333, 0.203], ["Si", 0.3333, 0.6667, 0.203], ["Si", 0.3333, 0.1667, 0.203], ["Si", 0.5, 0.5, 0.203], ["Si", 0.6667, 0.8333, 0.203], ["Si", 0.5, 1.0, 0.203], ["Si", 0.6667, 0.3333, 0.203], ["Si", 0.8333, 0.6667, 0.203], ["Si", 0.8333, 0.1667, 0.203], ["C", 0.1667, 0.6667, 0.2157], ["C", 0.3333, 0.0, 0.2157], ["C", 0.1667, 0.1667, 0.2157], ["C", 0.3333, 0.5, 0.2157], ["C", 0.5, 0.8333, 0.2157], ["C", 0.5, 0.3333, 0.2157], ["C", 0.6667, 0.6667, 0.2157], ["C", 0.8333, 0.0, 0.2157], ["C", 0.6667, 0.1667, 0.2157], ["C", 0.8333, 0.5, 0.2157], ["C", 0.0, 0.8333, 0.2157], ["C", 0.0, 0.3333, 0.2157], ["H", 0.1667, 0.6667, 0.2373], ["H", 0.3333, 0.0, 0.2373], ["H", 0.1667, 0.1667, 0.2373], ["H", 0.3333, 0.5, 0.2373], ["H", 0.5, 0.8333, 0.2373], ["H", 0.5, 0.3333, 0.2373], ["H", 0.6667, 0.6667, 0.2373], ["H", 0.8333, 0.0, 0.2373], ["H", 0.6667, 0.1667, 0.2373], ["H", 0.8333, 0.5, 0.2373], ["H", 0.0, 0.8333, 0.2373], ["H", 0.0, 0.3333, 0.2373], ["Ba", 0.6947, 0.3363, 0.8928], ["Ba", 0.1171, 0.5202, 0.6268], ["O", 0.4939, 0.0719, 0.8962], ["O", 0.5997, 0.928, 0.6456], ["O", 0.5091, 0.4972, 0.5865], ["Ba", 0.2472, 0.0996, 0.7543], ["O", 0.9891, 0.6713, 0.6244], ["O", 0.532, 0.8307, 0.7172], ["O", 0.6804, 0.609, 0.677], ["Ba", 0.3136, 0.0391, 0.9292], ["B", 0.4703, 0.7345, 0.7382], ["Ba", 0.6598, 0.4529, 0.6196], ["O", 0.5437, 0.2173, 0.8024], ["O", 0.3271, 0.6181, 0.7362], ["Ba", 0.8549, 0.2767, 0.8151], ["Ba", 0.3998, 0.5453, 0.6848], ["O", 0.8456, 0.5155, 0.9295], ["B", 0.4694, 0.8893, 0.6582], ["O", 0.9761, 0.0125, 0.6781], ["O", 0.5546, 0.4944, 0.7177], ["O", 0.1194, 0.9701, 0.71], ["O", 0.3254, 0.6836, 0.5871], ["O", 0.0305, 0.9867, 0.9669], ["Ba", 0.7733, 0.1079, 0.6068], ["O", 0.9314, 0.3699, 0.8645], ["Ba", 0.6853, 0.6465, 0.9314], ["O", 0.8376, 0.6383, 0.9691], ["O", 0.6236, 0.3726, 0.8413], ["O", 0.1483, 0.3488, 0.588], ["O", 0.9885, 0.0234, 0.5874], ["O", 0.7018, 0.372, 0.9679], ["Ba", 0.3294, 0.9419, 0.6141], ["O", 0.6713, 0.8227, 0.9651], ["Ba", 0.0807, 0.6758, 0.791], ["O", 0.8811, 0.3023, 0.6524], ["B", 0.463, 0.8161, 0.8268], ["O", 0.8097, 0.3129, 0.6979], ["O", 0.895, 0.4086, 0.7698], ["O", 0.5266, 0.0088, 0.5846], ["Ba", 0.0252, 0.3866, 0.7319], ["Ba", 0.185, 0.1967, 0.6217], ["B", 0.9818, 0.8746, 0.8841], ["O", 0.457, 0.342, 0.9271], ["O", 0.1163, 0.9595, 0.8864], ["Ba", 0.5175, 0.002, 0.7717], ["O", 0.1048, 0.356, 0.8936], ["B", 0.0377, 0.0351, 0.7033], ["O", 0.1652, 0.3467, 0.966], ["Ba", 0.3617, 0.5257, 0.7856], ["O", 0.1181, 0.8016, 0.5844], ["O", 0.4768, 0.1641, 0.7351], ["O", 0.3286, 0.6785, 0.9659], ["O", 0.851, 0.6629, 0.5854], ["Ba", 0.6736, 0.4172, 0.7567], ["B", 0.9091, 0.3767, 0.6766], ["Ba", 0.7113, 0.6676, 0.8305], ["O", 0.5325, 0.436, 0.8021], ["Ba", 0.4176, 0.0511, 0.8484], ["O", 0.8752, 0.7376, 0.7917], ["O", 0.6899, 0.3136, 0.585], ["Ba", 0.2182, 0.5343, 0.8531], ["B", 0.9616, 0.3058, 0.886], ["O", 0.8379, 0.1595, 0.9654], ["O", 0.3329, 0.1551, 0.5877], ["O", 0.3206, 0.793, 0.8293], ["O", 0.3963, 0.3616, 0.6538], ["B", 0.9853, 0.6719, 0.5959], ["O", 0.9677, 0.5044, 0.9696], ["B", 0.6829, 0.5864, 0.7045], ["B", 0.4372, 0.3458, 0.9534], ["O", 0.0064, 0.1084, 0.7236], ["O", 0.3565, 0.2148, 0.9681], ["Ba", 0.2804, 0.831, 0.71], ["O", 0.8464, 0.7911, 0.8826], ["Ba", 0.7548, 0.0476, 0.6878], ["O", 0.5477, 0.7621, 0.7621], ["O", 0.4923, 0.4766, 0.9677], ["B", 0.565, 0.3413, 0.8156], ["Ba", 0.0295, 0.1527, 0.9321], ["O", 0.9916, 0.5367, 0.5851], ["O", 0.811, 0.651, 0.7189], ["Ba", 0.5114, 0.6833, 0.6178], ["Ba", 0.1401, 0.5321, 0.9339], ["O", 0.4808, 0.6956, 0.8284], ["O", 0.6767, 0.8497, 0.5853], ["Ba", 0.5243, 0.258, 0.687], ["O", 0.0384, 0.5045, 0.6819], ["O", 0.4533, 0.9948, 0.6712], ["O", 0.851, 0.2032, 0.9016], ["Ba", 0.8221, 0.8359, 0.7521], ["Ba", 0.9528, 0.7514, 0.6718], ["O", 0.2526, 0.8757, 0.7618], ["O", 0.3537, 0.7488, 0.6565], ["O", 0.5751, 0.9556, 0.8235], ["O", 0.4805, 0.0121, 0.966], ["Ba", 0.6413, 0.0009, 0.9314], ["B", 0.8362, 0.502, 0.9574], ["O", 0.1263, 0.4379, 0.8098]]}, "structure_after_r2scan": {"lattice_angstrom": [[9.228, 5.328, 0.0], [-9.228, 5.328, 0.0], [0.0, 0.0, 49.615]], "sites_fractional": [["Si", 0.9969, 0.5071, 0.5519], ["Si", 0.1576, 0.828, 0.5508], ["Si", 0.0008, 0.0046, 0.5554], ["Si", 0.1662, 0.3371, 0.5549], ["Si", 0.3312, 0.6688, 0.5543], ["Si", 0.335, 0.163, 0.5541], ["Si", 0.5003, 0.4943, 0.5541], ["Si", 0.6655, 0.833, 0.553], ["Si", 0.5024, 0.9963, 0.552], ["Si", 0.6708, 0.3299, 0.5529], ["Si", 0.8333, 0.6669, 0.5524], ["Si", 0.8333, 0.1674, 0.5428], ["C", 0.1658, 0.6659, 0.539], ["C", 0.3315, 0.9952, 0.5406], ["C", 0.1683, 0.1696, 0.5416], ["C", 0.3336, 0.5008, 0.5415], ["C", 0.4992, 0.8304, 0.5396], ["C", 0.5015, 0.3291, 0.5406], ["C", 0.6658, 0.6654, 0.5408], ["C", 0.8341, 0.0001, 0.5396], ["C", 0.665, 0.1641, 0.538], ["C", 0.8307, 0.5, 0.5389], ["C", 0.9961, 0.8367, 0.5396], ["C", 0.0001, 0.338, 0.5405], ["Si", 0.1669, 0.6668, 0.5015], ["Si", 0.3325, 0.9986, 0.5021], ["Si", 0.1678, 0.1674, 0.5029], ["Si", 0.3339, 0.5, 0.5028], ["Si", 0.4989, 0.8317, 0.5019], ["Si", 0.5002, 0.3329, 0.5024], ["Si", 0.666, 0.6658, 0.5024], ["Si", 0.8334, 0.9987, 0.501], ["Si", 0.6651, 0.166, 0.5002], ["Si", 0.8325, 0.5005, 0.5015], ["Si", 0.9993, 0.8345, 0.5018], ["Si", 0.0013, 0.3354, 0.501], ["C", 0.1667, 0.5, 0.489], ["C", 0.3333, 0.8333, 0.489], ["C", 0.1667, 1.0, 0.489], ["C", 0.3333, 0.3333, 0.489], ["C", 0.5, 0.6667, 0.489], ["C", 0.5, 0.1667, 0.489], ["C", 0.6667, 0.5, 0.489], ["C", 0.8333, 0.8333, 0.489], ["C", 0.6667, 1.0, 0.489], ["C", 0.8333, 0.3333, 0.489], ["C", 0.0, 0.6667, 0.489], ["C", 0.0, 0.1667, 0.489], ["Si", 0.1667, 0.5, 0.4508], ["Si", 0.3333, 0.8333, 0.4508], ["Si", 0.1667, 1.0, 0.4508], ["Si", 0.3333, 0.3333, 0.4508], ["Si", 0.5, 0.6667, 0.4508], ["Si", 0.5, 0.1667, 0.4508], ["Si", 0.6667, 0.5, 0.4508], ["Si", 0.8333, 0.8333, 0.4508], ["Si", 0.6667, 1.0, 0.4508], ["Si", 0.8333, 0.3333, 0.4508], ["Si", 0.0, 0.6667, 0.4508], ["Si", 0.0, 0.1667, 0.4508], ["C", 0.1667, 0.6667, 0.4381], ["C", 0.3333, 0.0, 0.4381], ["C", 0.1667, 0.1667, 0.4381], ["C", 0.3333, 0.5, 0.4381], ["C", 0.5, 0.8333, 0.4381], ["C", 0.5, 0.3333, 0.4381], ["C", 0.6667, 0.6667, 0.4381], ["C", 0.8333, 0.0, 0.4381], ["C", 0.6667, 0.1667, 0.4381], ["C", 0.8333, 0.5, 0.4381], ["C", 0.0, 0.8333, 0.4381], ["C", 0.0, 0.3333, 0.4381], ["Si", 0.1667, 0.6667, 0.4001], ["Si", 0.3333, 0.0, 0.4001], ["Si", 0.1667, 0.1667, 0.4001], ["Si", 0.3333, 0.5, 0.4001], ["Si", 0.5, 0.8333, 0.4001], ["Si", 0.5, 0.3333, 0.4001], ["Si", 0.6667, 0.6667, 0.4001], ["Si", 0.8333, 0.0, 0.4001], ["Si", 0.6667, 0.1667, 0.4001], ["Si", 0.8333, 0.5, 0.4001], ["Si", 0.0, 0.8333, 0.4001], ["Si", 0.0, 0.3333, 0.4001], ["C", 1.0, 0.5, 0.3875], ["C", 0.1667, 0.8333, 0.3875], ["C", 0.0, 0.0, 0.3875], ["C", 0.1667, 0.3333, 0.3875], ["C", 0.3333, 0.6667, 0.3875], ["C", 0.3333, 0.1667, 0.3875], ["C", 0.5, 0.5, 0.3875], ["C", 0.6667, 0.8333, 0.3875], ["C", 0.5, 1.0, 0.3875], ["C", 0.6667, 0.3333, 0.3875], ["C", 0.8333, 0.6667, 0.3875], ["C", 0.8333, 0.1667, 0.3875], ["Si", 1.0, 0.5, 0.3493], ["Si", 0.1667, 0.8333, 0.3493], ["Si", 0.0, 0.0, 0.3493], ["Si", 0.1667, 0.3333, 0.3493], ["Si", 0.3333, 0.6667, 0.3493], ["Si", 0.3333, 0.1667, 0.3493], ["Si", 0.5, 0.5, 0.3493], ["Si", 0.6667, 0.8333, 0.3493], ["Si", 0.5, 1.0, 0.3493], ["Si", 0.6667, 0.3333, 0.3493], ["Si", 0.8333, 0.6667, 0.3493], ["Si", 0.8333, 0.1667, 0.3493], ["C", 0.1667, 0.6667, 0.3366], ["C", 0.3333, 0.0, 0.3366], ["C", 0.1667, 0.1667, 0.3366], ["C", 0.3333, 0.5, 0.3366], ["C", 0.5, 0.8333, 0.3366], ["C", 0.5, 0.3333, 0.3366], ["C", 0.6667, 0.6667, 0.3366], ["C", 0.8333, 0.0, 0.3366], ["C", 0.6667, 0.1667, 0.3366], ["C", 0.8333, 0.5, 0.3366], ["C", 0.0, 0.8333, 0.3366], ["C", 0.0, 0.3333, 0.3366], ["H", 0.1667, 0.6667, 0.3151], ["H", 0.3333, 0.0, 0.3151], ["H", 0.1667, 0.1667, 0.3151], ["H", 0.3333, 0.5, 0.3151], ["H", 0.5, 0.8333, 0.3151], ["H", 0.5, 0.3333, 0.3151], ["H", 0.6667, 0.6667, 0.3151], ["H", 0.8333, 0.0, 0.3151], ["H", 0.6667, 0.1667, 0.3151], ["H", 0.8333, 0.5, 0.3151], ["H", 0.0, 0.8333, 0.3151], ["H", 0.0, 0.3333, 0.3151], ["Si", 0.9933, 0.4972, 0.0019], ["Si", 0.1651, 0.8323, 0.0074], ["Si", 0.0063, 0.9986, 0.9984], ["Si", 0.1659, 0.3372, 0.9982], ["Si", 0.3375, 0.6717, 0.9975], ["Si", 0.3354, 0.1762, 0.001], ["Si", 0.4981, 0.4965, 0.0008], ["Si", 0.67, 0.8322, 0.9976], ["Si", 0.4998, 0.0025, 0.9983], ["Si", 0.673, 0.3371, 0.0002], ["Si", 0.833, 0.6601, 0.0013], ["Si", 0.8348, 0.1643, 0.9977], ["C", 0.1673, 0.6656, 0.0124], ["C", 0.3322, 0.0034, 0.0119], ["C", 0.1671, 0.17, 0.0122], ["C", 0.334, 0.5028, 0.0117], ["C", 0.5029, 0.8364, 0.0112], ["C", 0.504, 0.3342, 0.0135], ["C", 0.6665, 0.6646, 0.0119], ["C", 0.837, 0.9984, 0.0112], ["C", 0.6677, 0.1667, 0.0115], ["C", 0.8328, 0.4991, 0.0153], ["C", 0.9978, 0.8304, 0.0133], ["C", 0.9992, 0.333, 0.0122], ["Si", 0.1669, 0.6657, 0.0513], ["Si", 0.3337, 0.0012, 0.0513], ["Si", 0.1662, 0.168, 0.0503], ["Si", 0.3335, 0.5008, 0.05], ["Si", 0.5016, 0.834, 0.0496], ["Si", 0.501, 0.3338, 0.051], ["Si", 0.6661, 0.6662, 0.0503], ["Si", 0.8339, 0.0, 0.0496], ["Si", 0.6675, 0.1663, 0.0499], ["Si", 0.8324, 0.499, 0.0519], ["Si", 0.9986, 0.8328, 0.0516], ["Si", 0.9992, 0.3322, 0.0502], ["C", 0.1667, 0.5, 0.0633], ["C", 0.3333, 0.8333, 0.0633], ["C", 0.1667, 1.0, 0.0633], ["C", 0.3333, 0.3333, 0.0633], ["C", 0.5, 0.6667, 0.0633], ["C", 0.5, 0.1667, 0.0633], ["C", 0.6667, 0.5, 0.0633], ["C", 0.8333, 0.8333, 0.0633], ["C", 0.6667, 1.0, 0.0633], ["C", 0.8333, 0.3333, 0.0633], ["C", 0.0, 0.6667, 0.0633], ["C", 0.0, 0.1667, 0.0633], ["Si", 0.1667, 0.5, 0.1015], ["Si", 0.3333, 0.8333, 0.1015], ["Si", 0.1667, 1.0, 0.1015], ["Si", 0.3333, 0.3333, 0.1015], ["Si", 0.5, 0.6667, 0.1015], ["Si", 0.5, 0.1667, 0.1015], ["Si", 0.6667, 0.5, 0.1015], ["Si", 0.8333, 0.8333, 0.1015], ["Si", 0.6667, 1.0, 0.1015], ["Si", 0.8333, 0.3333, 0.1015], ["Si", 0.0, 0.6667, 0.1015], ["Si", 0.0, 0.1667, 0.1015], ["C", 0.1667, 0.6667, 0.1142], ["C", 0.3333, 0.0, 0.1142], ["C", 0.1667, 0.1667, 0.1142], ["C", 0.3333, 0.5, 0.1142], ["C", 0.5, 0.8333, 0.1142], ["C", 0.5, 0.3333, 0.1142], ["C", 0.6667, 0.6667, 0.1142], ["C", 0.8333, 0.0, 0.1142], ["C", 0.6667, 0.1667, 0.1142], ["C", 0.8333, 0.5, 0.1142], ["C", 0.0, 0.8333, 0.1142], ["C", 0.0, 0.3333, 0.1142], ["Si", 0.1667, 0.6667, 0.1523], ["Si", 0.3333, 0.0, 0.1523], ["Si", 0.1667, 0.1667, 0.1523], ["Si", 0.3333, 0.5, 0.1523], ["Si", 0.5, 0.8333, 0.1523], ["Si", 0.5, 0.3333, 0.1523], ["Si", 0.6667, 0.6667, 0.1523], ["Si", 0.8333, 0.0, 0.1523], ["Si", 0.6667, 0.1667, 0.1523], ["Si", 0.8333, 0.5, 0.1523], ["Si", 0.0, 0.8333, 0.1523], ["Si", 0.0, 0.3333, 0.1523], ["C", 1.0, 0.5, 0.1648], ["C", 0.1667, 0.8333, 0.1648], ["C", 0.0, 0.0, 0.1648], ["C", 0.1667, 0.3333, 0.1648], ["C", 0.3333, 0.6667, 0.1648], ["C", 0.3333, 0.1667, 0.1648], ["C", 0.5, 0.5, 0.1648], ["C", 0.6667, 0.8333, 0.1648], ["C", 0.5, 1.0, 0.1648], ["C", 0.6667, 0.3333, 0.1648], ["C", 0.8333, 0.6667, 0.1648], ["C", 0.8333, 0.1667, 0.1648], ["Si", 1.0, 0.5, 0.203], ["Si", 0.1667, 0.8333, 0.203], ["Si", 0.0, 0.0, 0.203], ["Si", 0.1667, 0.3333, 0.203], ["Si", 0.3333, 0.6667, 0.203], ["Si", 0.3333, 0.1667, 0.203], ["Si", 0.5, 0.5, 0.203], ["Si", 0.6667, 0.8333, 0.203], ["Si", 0.5, 1.0, 0.203], ["Si", 0.6667, 0.3333, 0.203], ["Si", 0.8333, 0.6667, 0.203], ["Si", 0.8333, 0.1667, 0.203], ["C", 0.1667, 0.6667, 0.2157], ["C", 0.3333, 0.0, 0.2157], ["C", 0.1667, 0.1667, 0.2157], ["C", 0.3333, 0.5, 0.2157], ["C", 0.5, 0.8333, 0.2157], ["C", 0.5, 0.3333, 0.2157], ["C", 0.6667, 0.6667, 0.2157], ["C", 0.8333, 0.0, 0.2157], ["C", 0.6667, 0.1667, 0.2157], ["C", 0.8333, 0.5, 0.2157], ["C", 0.0, 0.8333, 0.2157], ["C", 0.0, 0.3333, 0.2157], ["H", 0.1667, 0.6667, 0.2373], ["H", 0.3333, 0.0, 0.2373], ["H", 0.1667, 0.1667, 0.2373], ["H", 0.3333, 0.5, 0.2373], ["H", 0.5, 0.8333, 0.2373], ["H", 0.5, 0.3333, 0.2373], ["H", 0.6667, 0.6667, 0.2373], ["H", 0.8333, 0.0, 0.2373], ["H", 0.6667, 0.1667, 0.2373], ["H", 0.8333, 0.5, 0.2373], ["H", 0.0, 0.8333, 0.2373], ["H", 0.0, 0.3333, 0.2373], ["Ba", 0.6785, 0.3161, 0.8957], ["Ba", 0.1051, 0.5031, 0.6266], ["O", 0.474, 0.0375, 0.8978], ["O", 0.5814, 0.9097, 0.6464], ["O", 0.5074, 0.4844, 0.5866], ["Ba", 0.2269, 0.0386, 0.7501], ["O", 0.0021, 0.6738, 0.6238], ["O", 0.4871, 0.7772, 0.7174], ["O", 0.6889, 0.6321, 0.6704], ["Ba", 0.2944, 0.0101, 0.9326], ["B", 0.441, 0.6719, 0.737], ["Ba", 0.6745, 0.4438, 0.6208], ["O", 0.5605, 0.1657, 0.801], ["O", 0.3091, 0.5421, 0.7339], ["Ba", 0.8516, 0.2225, 0.8141], ["Ba", 0.4094, 0.5082, 0.6832], ["O", 0.8454, 0.5095, 0.9291], ["B", 0.4443, 0.8459, 0.658], ["O", 0.96, 0.0425, 0.681], ["O", 0.6085, 0.4902, 0.7113], ["O", 0.1345, 0.9892, 0.7009], ["O", 0.3265, 0.6812, 0.587], ["O", 0.0329, 0.9839, 0.9669], ["Ba", 0.7661, 0.1017, 0.607], ["O", 0.9222, 0.3487, 0.8615], ["Ba", 0.6804, 0.6368, 0.9327], ["O", 0.8407, 0.6373, 0.9687], ["O", 0.6048, 0.3155, 0.8398], ["O", 0.1468, 0.3476, 0.5873], ["O", 0.9924, 0.018, 0.5877], ["O", 0.7011, 0.3706, 0.9676], ["Ba", 0.3287, 0.93, 0.6135], ["O", 0.672, 0.8187, 0.965], ["Ba", 0.0697, 0.6145, 0.7878], ["O", 0.8295, 0.3084, 0.651], ["B", 0.4792, 0.7667, 0.8217], ["O", 0.7962, 0.273, 0.699], ["O", 0.8951, 0.3547, 0.7681], ["O", 0.5271, 0.0067, 0.5842], ["Ba", 0.0227, 0.3247, 0.7293], ["Ba", 0.2027, 0.2027, 0.6181], ["B", 0.9421, 0.8191, 0.8874], ["O", 0.4597, 0.3357, 0.9269], ["O", 0.0612, 0.9188, 0.8961], ["Ba", 0.4875, 0.9355, 0.7693], ["O", 0.0917, 0.3442, 0.8929], ["B", 0.0308, 0.0311, 0.7034], ["O", 0.1632, 0.3434, 0.9656], ["Ba", 0.3511, 0.4607, 0.7849], ["O", 0.1211, 0.801, 0.5835], ["O", 0.4719, 0.1242, 0.7352], ["O", 0.3258, 0.6794, 0.9653], ["O", 0.8546, 0.6621, 0.5856], ["Ba", 0.6762, 0.3641, 0.7533], ["B", 0.8853, 0.3478, 0.6768], ["Ba", 0.7042, 0.6071, 0.828], ["O", 0.5263, 0.3715, 0.7981], ["Ba", 0.4663, 0.0139, 0.8483], ["O", 0.8578, 0.6655, 0.7866], ["O", 0.6934, 0.31, 0.5844], ["Ba", 0.213, 0.5062, 0.8517], ["B", 0.9492, 0.2889, 0.8841], ["O", 0.8361, 0.1577, 0.9652], ["O", 0.337, 0.1463, 0.5866], ["O", 0.3437, 0.7609, 0.8202], ["O", 0.4142, 0.3266, 0.6532], ["B", 0.9914, 0.671, 0.5951], ["O", 0.9674, 0.5008, 0.9694], ["B", 0.7203, 0.5926, 0.6954], ["B", 0.4364, 0.3384, 0.9533], ["O", 0.9904, 0.0547, 0.7292], ["O", 0.3548, 0.2082, 0.9677], ["Ba", 0.2146, 0.7359, 0.7043], ["O", 0.8193, 0.7213, 0.8791], ["Ba", 0.7061, 0.0012, 0.692], ["O", 0.5243, 0.6999, 0.76], ["O", 0.4887, 0.4699, 0.9673], ["B", 0.5619, 0.2836, 0.8131], ["Ba", 0.0217, 0.1441, 0.9328], ["O", 0.994, 0.536, 0.5846], ["O", 0.8598, 0.6662, 0.7054], ["Ba", 0.5143, 0.6725, 0.6162], ["Ba", 0.1364, 0.524, 0.9342], ["O", 0.4778, 0.637, 0.8259], ["O", 0.6784, 0.8497, 0.5853], ["Ba", 0.5076, 0.2072, 0.6857], ["O", 0.0294, 0.4509, 0.682], ["O", 0.4031, 0.9341, 0.6708], ["O", 0.8365, 0.1826, 0.8988], ["Ba", 0.7969, 0.7669, 0.7483], ["Ba", 0.9533, 0.8125, 0.6597], ["O", 0.2201, 0.8067, 0.7546], ["O", 0.3477, 0.6989, 0.6558], ["O", 0.6029, 0.9001, 0.82], ["O", 0.4801, 0.0104, 0.9662], ["Ba", 0.6362, 0.989, 0.9331], ["B", 0.837, 0.4987, 0.9574], ["O", 0.1235, 0.3885, 0.81]]}, "definitions": "The barrier for holes is the channel's valence edge less the insulator's, and that for electrons is the insulator's conduction edge less the channel's. By our own rule, the glass's valence edge passes over one filled level for every 20 anions, which in oxides usually puts it 0.2 to 0.7 eV under the highest, and with nitrogen can put it further. Its conduction edge passes over up to as many empty levels that are spread over fewer than ten atoms.", "run_times": ["r²SCAN and HSE06 on the channel's crystal (8 atoms): 8 s on 16 vCPUs (Intel Xeon).", "melt, quench and vibrations of the glass with PET-MAD, 6 runs (101 atoms): 914 to 1,956 s each on 4 vCPUs (AMD EPYC, Intel Xeon).", "r²SCAN relaxation of the glass in the DFT code, 6 runs (101 atoms): 551 to 1,514 s each on 16 vCPUs (Intel Xeon).", "levels of the glass in the DFT code, once with HSE06 and twice with dielectric-dependent PBE0, 6 runs (101 atoms): 337 to 526 s each on 16 vCPUs (Intel Xeon).", "melt and quench of the insulator on the channel with PET-MAD, 10 runs (266 atoms): 547 to 7,737 s each on 16 vCPUs (AMD EPYC, Intel Xeon).", "r²SCAN relaxation of the stack in the DFT code, 10 runs (362 atoms): 236 to 728 s each on 16 vCPUs (Intel Xeon)."]}